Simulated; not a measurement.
{"formula": "Zr4SbAsP2", "space_group": "P-6m2", "property": "surface energy and work function", "of": {"face": "(1 0 -1 0)", "terminations": ["Sb (out of Zr2Sb), with 2 Zr (out of Zr2As) at 1.10 Å and 2 P at 2.19 Å beneath it as cut", "As (out of Zr2As), with 2 Zr (out of Zr2Sb) at 1.10 Å and 2 P at 2.19 Å beneath it as cut"]}, "method": {"name": "r²SCAN on a slab", "program": "dft", "known_error": "In our r²SCAN tests, work functions were 0.2 eV too low on average and up to 0.7 (37 faces of 16 crystals), and five elements' mean surface energies within 21% of measurement; compounds' are untested."}, "notes": ["The surface stress is rough: in our test on one face of a metal, it went from 0.8 to 1.9 N/m with the mesh and the thickness.", "The cut isn't flat, but goes round some atoms.", "The cut breaks 24.2 Zr–Zr (3.56 to 3.80 Å), 8.1 Zr–P (2.59 to 2.61 Å), 4.0 Zr–As (2.80 Å) and 4.0 Zr–Sb (2.95 Å) bonds per nm², for the two new faces together.", "The slab's two sides differ, so its energy and stress are their means, and any pair of numbers is in the order of the terminations.", "The slab is bare and stoichiometric. A learned potential (PET-OMat) chose its cut and starting positions, from which r²SCAN relaxed it, with its middle held. A reconstruction may have been missed, and no other thickness was tried.", "The values leave out spin–orbit coupling."], "values": {"mean_surface_energy_J_per_m2": 1.31, "work_function_eV": [4.2, 4.04], "mean_tensile_surface_stress_averaged_over_directions_N_per_m": 1.3, "outer_atoms_move_out_from_slab_middle_A": [{"Sb": 0.15}, {"As": -0.13}]}, "structure": {"cell": {"a": 3.795, "c": 13.062}, "sites": [["Zr", "2g", 0, 0, 0.3661], ["Zr", "2h", "1/3", "2/3", 0.1517], ["Sb", "1a", 0, 0, 0], ["As", "1d", "1/3", "2/3", 0.5], ["P", "2i", "2/3", "1/3", 0.258]], "relaxed_in": "r²SCAN", "starting_structure": "a calculated one from the Open Quantum Materials Database", "slab": {"atoms": 32, "thickness_A": 13.1, "surface_cell": {"a": 3.79, "b": 13.06, "gamma": 90.0}}}, "ground_state": {"method": "r²SCAN", "program": "dft", "energy_above_hull_meV_per_atom": 3, "magnetic_order": "none"}, "run_times": {"this_property": ["The learned potential PET-OMat, first guess at the structure, which DFT may not use (8 atoms): 15 s on 4 vCPUs (AMD EPYC).", "The learned potential PET-OMat, screening and relaxations of candidate slabs, 3 runs (at most 112 atoms): from 18 s (1 face) to 2.0 min (13 faces) on 16 vCPUs, summing to 3.4 min.", "r²SCAN relaxation in a fixed cell, 3 runs (cell with vacuum): from 19 s (16 atoms, 60 k-points, 6 steps) to 50 s (32 atoms, 30 k-points, 4 steps) on 16 vCPUs, summing to 1.9 min.", "r²SCAN relaxation in a fixed cell (8 atoms, 100 k-points, cell with vacuum, 4 steps): 29 s on 4 vCPUs (Intel Xeon).", "r²SCAN single point, 4 runs: from 25 s (16 atoms, 675 k-points) to 90 s (32 atoms, 75 k-points, cell with vacuum) on 16 vCPUs, summing to 3.4 min.", "r²SCAN single point, 4 runs (8 atoms): from 11 s (225 k-points, cell with vacuum) to 4.1 min (1,260 k-points) on 4 vCPUs, summing to 7.7 min.", "Together these used 2.9 vCPU-hours.", "These runs were for 4 cuts of its faces together."]}}